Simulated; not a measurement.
{"subject": "Segregation of Ti to the coincidence interface of Ru(0001) with Ti(0001)", "series": ["Guests at the coincidence interface of Ru(0001) with Ti(0001), in which the guest changes", "Ti at the interfaces of Ru (hcp), in which the other material or the faces that meet changes"], "method": "Plane-wave PAW r²SCAN, at a cutoff of 450 eV, with no spin–orbit coupling, zero-point energy or entropy. The periodic cell has 148 sites and one guest for every 1.01 nm² of the interface, 10.8 Å from its images. Its size is fixed, and its second interface, whose atoms are held, is 12.8 Å away across the Ru. The learned potential PET-MAD proposed forms at the interface from 27 starts. r²SCAN relaxed 7 of those forms, mostly the likeliest to be lowest. The perfect crystal, in a cell of 96 sites, was searched likewise. The starts had the guest both on sites and in holes, and an atom that it replaces goes to the perfect crystal. A guest beside a vacancy wasn't tried, and a large one may lie lower there. Nor was it tried on the sites of the Ti or inside that, where it may lie lower. Relaxations ran to 0.015 eV/Å, looser than the program's default, on 4 k-points with a Gaussian smearing of 0.25 eV. Each energy is a single point on 25 k-points, at a smearing of 0.15 eV, with a search for lower electronic states, extrapolated to no smearing. In those the program solves a few k-points and interpolates to the rest, which isn't its default, and the search's trials take a coarser mesh. The other cells' meshes are about as dense. The other methods are such single points on r²SCAN's lowest structures, scaled to their own volume of Ru: PBEsol (360 eV, lengths × 0.9954) and RPBE (360 eV, lengths × 1.0116). Neighbours are an element's atoms up to 1.25 times as far as its nearest. A Bader charge is left out where the program warned that the basins are ill-defined. A segregation energy is a form's energy less that of the guest's lowest form in the perfect crystal, so a negative one means that the interface binds it. Whether the guest would dissolve or precipitate isn't tested.", "known_errors": "In our tests on 6 cases at interfaces, twice the area moved the lowest segregation energy by 0.04 eV on average (8% of the mean size, and at most 0.11 eV), and the change in the work of separation by 0.07 eV on average (8% of the mean size, and at most 0.18 eV). Harder searches on other potentials found a form over 0.05 eV lower, in the bulk or at the interface, in none of 20 random cases, and on the faces in 4 of 20. None of those tests had a compound wire or SiO2. ", "lab_check": "Too few measurements could be compared to pass or fail our segregation energies at interfaces. Against the only one, a loosely measured enthalpy at Al's interface with Al₂O₃, r²SCAN bound the guest too weakly, by 57% of the measured size.", "clean_interface": {"method": "r²SCAN", "surface_cells_of_wire_and_partner": [16, 13], "angle_between_their_shortest_lattice_vectors_deg": 13.9, "wire_strain_percent": 0, "partner_principal_strains_percent": [2.2, 2.2], "wire_thickness_A": 12.8, "partner_thickness_A": 9.0, "wire_atoms_in_a_full_layer": 16, "wire_atoms_added_at_the_interface": 0, "wires_outer_layers": [{"atoms": 16, "spacing_from_the_partners_first_layer_A": 2.14}], "pairs_across_the_interface": {"Ru-Ti": {"shortest_A": 2.32, "within_3.67_A": {"pairs_per_nm2": 53.3, "mean_A": 2.91}}}, "work_of_separation_J_m2": 5.01, "work_of_parting_one_layer_within_the_wire_J_m2": 4.37, "found_by": "learned potentials' searches over translations and the number of the wire's atoms, with the lowest forms relaxed in r²SCAN. The orientation and termination were chosen, and the interface was kept sharp."}, "in_the_perfect_crystal": [{"form": "in place of Ru", "r²SCAN": {"site_without_the_guest": {"neighbours": "12 Ru at a mean 2.67 Å", "Voronoi_volume_A3": 13.5}, "guest_to_neighbours_A": {"Ru": [2.66, 2.66, 2.66, 2.66, 2.66, 2.66, 2.72, 2.73, 2.73, 2.73, 2.73, 2.73]}, "guest_Voronoi_volume_A3": 13.8, "largest_move_of_the_host_A": 0.02, "guest_Bader_charge_e": 1.45, "guest_Hirshfeld_moment_muB": 0.0}, "PBEsol": {"guest_Hirshfeld_moment_muB": 0.0}, "RPBE": {"guest_Hirshfeld_moment_muB": 0.0}}], "at_the_interface": [{"form": "in place of Ru, 3.2 Å from the plane", "such_places_per_nm2": 2.96, "r²SCAN": {"site_without_the_guest": {"neighbours": "12 Ru at a mean 2.68 Å", "Voronoi_volume_A3": 13.5}, "guest_to_neighbours_A": {"Ru": [2.62, 2.63, 2.7, 2.71, 2.71, 2.71, 2.71, 2.71, 2.72, 2.72, 2.73, 2.73]}, "guest_Voronoi_volume_A3": 13.9, "largest_move_of_the_host_A": 0.07, "guest_Hirshfeld_moment_muB": 0.0, "segregation_energy_eV": -0.26}, "PBEsol": {"guest_Hirshfeld_moment_muB": 0.0}, "RPBE": {"guest_Hirshfeld_moment_muB": 0.0}}, {"form": "in place of Ru, 3.2 Å from the plane", "such_places_per_nm2": 2.96, "r²SCAN": {"site_without_the_guest": {"neighbours": "12 Ru at a mean 2.68 Å", "Voronoi_volume_A3": 13.6}, "guest_to_neighbours_A": {"Ru": [2.62, 2.69, 2.69, 2.7, 2.7, 2.71, 2.71, 2.73, 2.73, 2.73, 2.73, 2.74]}, "guest_Voronoi_volume_A3": 14.0, "largest_move_of_the_host_A": 0.09, "guest_Bader_charge_e": 1.46, "guest_Hirshfeld_moment_muB": 0.0, "segregation_energy_eV": -0.25}}, {"form": "in place of Ru, 3.2 Å from the plane", "such_places_per_nm2": 2.96, "r²SCAN": {"site_without_the_guest": {"neighbours": "12 Ru at a mean 2.67 Å", "Voronoi_volume_A3": 13.5}, "guest_to_neighbours_A": {"Ru": [2.58, 2.69, 2.69, 2.69, 2.7, 2.7, 2.71, 2.72, 2.72, 2.73, 2.73, 2.74]}, "guest_Voronoi_volume_A3": 13.9, "largest_move_of_the_host_A": 0.12, "guest_Bader_charge_e": 1.45, "guest_Hirshfeld_moment_muB": 0.0, "segregation_energy_eV": -0.25}}, {"form": "in place of Ru, 3.2 Å from the plane", "such_places_per_nm2": 2.96, "r²SCAN": {"site_without_the_guest": {"neighbours": "12 Ru at a mean 2.67 Å", "Voronoi_volume_A3": 13.5}, "guest_to_neighbours_A": {"Ru": [2.54, 2.65, 2.67, 2.68, 2.68, 2.71, 2.71, 2.71, 2.72, 2.73, 2.75, 2.76]}, "guest_Voronoi_volume_A3": 13.8, "largest_move_of_the_host_A": 0.11, "guest_Bader_charge_e": 1.45, "guest_Hirshfeld_moment_muB": 0.0, "segregation_energy_eV": -0.19}}, {"form": "in place of Ru, 3.2 Å from the plane", "such_places_per_nm2": 2.96, "r²SCAN": {"site_without_the_guest": {"neighbours": "12 Ru at a mean 2.67 Å", "Voronoi_volume_A3": 13.5}, "guest_to_neighbours_A": {"Ru": [2.64, 2.66, 2.7, 2.7, 2.7, 2.7, 2.71, 2.71, 2.71, 2.71, 2.73, 2.75]}, "guest_Voronoi_volume_A3": 13.9, "largest_move_of_the_host_A": 0.1, "guest_Bader_charge_e": 1.46, "guest_Hirshfeld_moment_muB": 0.0, "segregation_energy_eV": -0.11}}, {"form": "in place of Ru, 3.3 Å from the plane (the tightest site)", "such_places_per_nm2": 0.99, "r²SCAN": {"site_without_the_guest": {"neighbours": "12 Ru at a mean 2.66 Å", "Voronoi_volume_A3": 13.4}, "guest_to_neighbours_A": {"Ru": [2.6, 2.61, 2.61, 2.65, 2.65, 2.65, 2.71, 2.71, 2.71, 2.74, 2.74, 2.75]}, "guest_Voronoi_volume_A3": 13.6, "largest_move_of_the_host_A": 0.04, "guest_Bader_charge_e": 1.44, "guest_Hirshfeld_moment_muB": 0.0, "segregation_energy_eV": -0.09}}, {"form": "in place of Ru, 1.1 Å from the plane (the roomiest site)", "such_places_per_nm2": 2.96, "r²SCAN": {"site_without_the_guest": {"neighbours": "1 Ti at a mean 2.32 Å and 9 Ru at a mean 2.68 Å", "Voronoi_volume_A3": 14.0}, "guest_to_neighbours_A": {"Ru": [2.45, 2.54, 2.6, 2.66, 2.7, 2.73, 2.75, 2.76, 2.85], "Ti": [2.57]}, "guest_Voronoi_volume_A3": 14.4, "largest_move_of_the_host_A": 0.13, "guest_Hirshfeld_moment_muB": 0.0, "segregation_energy_eV": 0.32}}], "lowest_form": {"segregation_energy_eV": {"r²SCAN": -0.26, "PBEsol": -0.27, "RPBE": -0.24}, "agreement": "The methods agree on the sign. In r²SCAN, PBEsol and RPBE the interface binds the guest. They span 0.03 eV, or 11% of the largest."}, "cohesion": {"method": "The cell is parted between its two materials by 13 Å of vacuum, with a dipole correction, and relaxed. The change in the work of separation is the guest's energy on the faces less that in its lowest form at the interface (Rice and Wang's measure), so a positive one strengthens it and a negative one embrittles it. This is ideal brittle parting, with no plasticity, and it matters only as far as the guest gathers there. r²SCAN relaxed 4 of the potential's forms on the faces. The two materials stay joined at the cell's second interface.", "lab_check": "This sort missed its lab check, of the sign of a guest's effect on adhesion. With the guest in the lowest form that counted on either face, r²SCAN (in some cases r²SCAN+rVV10) had the right sign in 12 of 13 cases where it lowers a measured adhesion, and in 6 of 11 where it raises one (3 of 11 before we found values on oxides' faces unsound, and stopped counting them). With the guest kept on the wire's face those were 9 of 13 and 9 of 11. Most of the measurements are loose, and a bare face can be far more reactive than a real one.", "doubts": ["Some of these results are doubtful; see the notes after them."], "with_the_guest_on_the_face_of_the_wire": {"form": "in place of Ru, 2.0 Å beneath the outermost plane of the face of Ru", "r²SCAN": {"site_without_the_guest": {"neighbours": "12 Ru at a mean 2.65 Å", "Voronoi_volume_A3": 13.3}, "guest_to_neighbours_A": {"Ru": [2.54, 2.54, 2.54, 2.72, 2.72, 2.72, 2.72, 2.72, 2.72, 2.72, 2.72, 2.73]}, "guest_Voronoi_volume_A3": 13.5, "largest_move_of_the_host_A": 0.03, "guest_Bader_charge_e": 1.47, "guest_Hirshfeld_moment_muB": 0.0, "change_in_work_function_eV": -0.07, "segregation_energy_eV": -0.63}, "PBEsol": {"guest_Hirshfeld_moment_muB": 0.0}, "RPBE": {"guest_Hirshfeld_moment_muB": 0.0}, "change_in_work_of_separation_eV_per_guest": {"r²SCAN": -0.38, "PBEsol": -0.31, "RPBE": -0.33}, "at_this_coverage": {"r²SCAN": {"J_m2": -0.06, "percent_of_the_clean_work": -1.2}}, "agreement": "The methods agree on the sign. In r²SCAN, PBEsol and RPBE it lowers the work of separation of the interface. They span 0.07 eV, or 18% of the largest."}, "with_the_guest_on_the_face_of_the_other_material": {"form": "added, 1.9 Å beyond the outermost plane of the face of Ti", "r²SCAN": {"guest_to_neighbours_A": {"Ti": [2.33]}, "largest_move_of_the_host_A": 0.45, "guest_Hirshfeld_moment_muB": 1.58, "change_in_work_function_eV": -0.41, "segregation_energy_eV": 1.89}, "PBEsol": {"guest_Hirshfeld_moment_muB": 1.43}, "RPBE": {"guest_Hirshfeld_moment_muB": 1.56}, "change_in_work_of_separation_eV_per_guest": {"r²SCAN": 2.15}, "at_this_coverage": {"r²SCAN": {"J_m2": 0.34, "percent_of_the_clean_work": 6.8}}}, "notes_on_the_results": {"doubts": ["In r²SCAN, PBEsol and RPBE, on the faces, the cell without the guest is magnetic, and the guest can change its moments.", "The clean Ru parts more easily within itself, so this isn't where the joint would break, and its own atoms may also gain by staying on the other face."]}}, "structure": {"about": "The lowest form at the interface, relaxed in r²SCAN, in Å, from the guest outwards. The interface is normal to z.", "cell": [[10.817, 0.0, 0.0], [-5.408, 9.368, 0.0], [-5.408, 3.123, 21.861]], "atoms": "Ti 0.00 0.00 0.00; Ru -1.33 0.74 2.13; Ru 1.37 0.80 2.10; Ru 0.01 -1.55 -2.21; Ru 1.38 -2.33 -0.07; Ru 0.01 -1.65 2.15; Ru 1.35 0.80 -2.21; Ru -1.35 -2.35 -0.12; Ru -2.71 0.00 -0.11; Ru -1.36 2.35 -0.08; Ru -1.36 0.80 -2.22; Ru 2.73 0.02 -0.07; Ru 1.34 2.38 -0.07; Ru -2.68 -1.63 1.98; Ru 2.74 -1.50 2.11; Ru -0.06 3.14 2.08; Ru 2.69 -1.54 -2.19; Ru -2.69 -1.54 -2.22; Ru -0.01 3.12 -2.19; Ti 0.10 -0.34 4.18; Ru -0.01 0.02 -4.32; Ru -3.98 0.81 2.06; Ru 2.64 3.17 2.10; Ru 1.35 -3.93 2.08; Ru -2.73 3.16 2.08; Ru 1.35 -3.89 -2.20; Ru -0.01 -4.66 -0.09; Ru 4.06 -2.31 -0.10; Ru -1.39 -3.95 2.06; Ru 4.05 0.81 -2.20; Ru -1.35 -3.89 -2.21; Ru 4.10 0.86 2.08; Ru 2.70 3.13 -2.20; Ru 4.04 2.38 -0.08; Ru -4.06 0.81 -2.21; Ru -2.71 3.14 -2.20; Ru -4.06 2.36 -0.09; Ti -1.99 1.80 4.19; Ti 0.99 2.44 4.22; Ru 2.70 0.00 -4.34; Ru 1.35 -2.33 -4.36; Ru 1.35 2.37 -4.34; Ru -1.37 -2.33 -4.37; Ru -1.36 2.37 -4.36; Ti 2.96 0.26 4.20; Ru -2.72 0.01 -4.37; Ti -2.86 -1.02 4.22; Ti -0.69 -3.23 4.22; Ti 2.12 -2.63 4.20; Ru 2.70 -4.67 -0.08; Ru -5.41 0.04 -0.12; Ru 4.01 -3.83 2.06; Ru 5.48 -1.47 2.00; Ru 4.04 -3.89 -2.20; Ru 5.40 -1.54 -2.22; Ti -1.06 4.55 4.22; Ru 0.00 -4.67 -4.36; Ru 4.05 -2.34 -4.35; Ru 4.06 2.36 -4.35; Ru -4.06 2.36 -4.36; Ru -5.38 3.15 2.08; Ti -4.99 0.95 4.21; Ru 1.34 0.79 -6.43; Ru -0.02 -1.53 -6.45; Ti -0.32 1.26 6.50; Ru -5.41 3.14 -2.20; Ru -1.37 0.81 -6.44; Ti 1.76 -0.91 6.49; Ti -1.16 -1.62 6.50; Ti 4.97 -2.00 4.21; Ru 2.70 -4.67 -4.36; Ru 5.40 0.01 -4.36; Ti -4.04 3.88 4.27; Ru 5.38 -4.68 -0.11; Ru 6.76 -2.32 -0.13; Ru 2.70 -1.57 -6.44; Ru 0.02 3.14 -6.45; Ru -2.72 -1.53 -6.48; Ti 2.61 1.98 6.49; Ti -3.22 0.58 6.51; Ru 4.04 0.77 -6.45; Ru -1.35 -3.87 -6.48; Ru 1.35 -3.89 -6.47; Ru 2.72 3.15 -6.45; Ru -2.71 3.14 -6.47; Ru -4.09 0.79 -6.48; Ti 0.53 4.15 6.50; Ti -2.37 3.43 6.54; Ru 6.66 -3.85 2.00; Ti -4.06 -2.35 6.47; Ru 6.75 -3.90 -2.22; Ti 3.80 -3.09 6.52; Ru 6.76 -2.33 -4.35; Ru 5.41 -4.67 -4.36; Ru -0.03 0.11 -8.56; Ru 5.39 -1.56 -6.48; Ru 4.06 -3.91 -6.48; Ti -6.90 3.12 4.18; Ti 0.09 -0.42 8.81; Ti -5.30 2.67 6.53; Ti -6.14 -0.21 6.49; Ru 2.62 -0.07 -8.56; Ru 1.45 2.33 -8.56; Ru -5.41 3.13 -6.47; Ru 1.27 -2.34 -8.62; Ru -1.37 -2.26 -8.65; Ru -1.33 2.42 -8.62; Ru -2.74 0.07 -8.64; Ti -1.98 1.76 8.81; Ti 0.94 2.47 8.82; Ti -2.82 -1.11 8.77; Ti 3.02 0.29 8.82; Ru 8.09 -4.67 -0.11; Ti -0.77 -3.27 8.79; Ti 2.17 -2.59 8.81; Ti -4.49 5.58 6.54; Ru 4.09 2.29 -8.62; Ru 4.01 -2.39 -8.64; Ru 0.02 -4.69 -8.63; Ru -4.06 2.38 -8.63; Ti -1.10 4.64 8.80; Ti -4.90 0.97 8.79; Ru 6.77 -3.89 -6.48; Ru 5.35 -0.04 -8.65; Ru 2.67 -4.68 -8.63; Ru 8.12 -4.66 -4.36; Ti -4.06 3.90 8.84; Ti -5.74 -1.88 8.77; Ti 0.14 -0.58 -10.77; Ti -7.35 4.82 6.51; Ti -1.99 1.64 -10.77; Ti 0.76 2.52 -10.77; Ti -8.88 5.27 4.21; Ti -2.80 -1.20 -10.76; Ru 6.75 -2.33 -8.61; Ti 3.14 0.43 -10.77; Ru 5.47 -4.70 -8.65; Ti -0.74 -3.39 -10.74; Ti 2.28 -2.52 -10.77; Ti -6.96 3.18 8.81; Ti 5.15 -1.81 -10.76; Ti 1.35 -5.45 -10.83; Ti 6.01 1.07 -10.74; Ti 4.18 -4.68 -10.74; Ru 8.17 -4.68 -8.64; Ti 7.10 -3.99 -10.76; Ti -9.02 5.34 8.77; Ti 9.16 -6.12 -10.77"}, "run_times": ["relaxations with the learned potential PET-MAD, which propose the guest's sites, 3 runs (96 to 148 atoms): 136 to 190 s each on 16 vCPUs (AMD EPYC, Intel Xeon).", "r²SCAN relaxation, 13 runs (96 to 148 atoms): 79 to 1,468 s each on 8 vCPUs (AMD EPYC, Intel Xeon).", "r²SCAN single point, with a search for lower electronic states, in the DFT code, 2 runs (96 atoms): 659 to 1,084 s each on 8 vCPUs (AMD EPYC).", "PBEsol stresses of the perfect crystal, for its lattice, in the DFT code (2 atoms): 13 s on 16 vCPUs (AMD EPYC).", "PBEsol single point, with a search for lower electronic states, in the DFT code, 2 runs (96 atoms): 295 to 542 s each on 8 vCPUs (AMD EPYC).", "RPBE stresses of the perfect crystal, for its lattice, in the DFT code (2 atoms): 13 s on 16 vCPUs (AMD EPYC).", "RPBE single point, with a search for lower electronic states, in the DFT code, 2 runs (96 atoms): 255 to 546 s each on 8 vCPUs (AMD EPYC).", "r²SCAN single point, with a search for lower electronic states, in the DFT code, 8 runs (148 atoms): 1,626 to 3,546 s each on 16 vCPUs (AMD EPYC 9755, Intel Xeon).", "PBEsol single point, with a search for lower electronic states, in the DFT code, 2 runs (148 atoms): 790 to 884 s each on 16 vCPUs (Intel Xeon).", "RPBE single point, with a search for lower electronic states, in the DFT code, 2 runs (148 atoms): 529 to 2,495 s each on 16 vCPUs (AMD EPYC, Intel Xeon).", "r²SCAN relaxation (148 atoms): 23 s on one H200.", "r²SCAN relaxation, 3 runs (148 atoms): 1,107 to 2,113 s each on 16 vCPUs (AMD EPYC, Intel Xeon).", "r²SCAN relaxation, in which at least one calculation stopped for want of memory: 8,382 s on 16 vCPUs (Intel Xeon).", "r²SCAN relaxation (149 atoms): 1,502 s on 32 vCPUs (Intel Xeon).", "r²SCAN single point, with a search for lower electronic states, in the DFT code (148 atoms): 45 s on one H200.", "r²SCAN relaxation, 4 runs (148 to 149 atoms): 24 to 64 s each on one H100.", "r²SCAN single point, with a search for lower electronic states, in the DFT code, 4 runs (148 to 149 atoms): 49 to 155 s each on one H100.", "PBEsol single point, with a search for lower electronic states, in the DFT code, 2 runs (148 to 149 atoms): 32 to 112 s each on one H100.", "PBEsol single point, with a search for lower electronic states, in the DFT code (148 atoms): 1,338 s on 32 vCPUs (Intel Xeon).", "RPBE single point, with a search for lower electronic states, in the DFT code, 2 runs (148 to 149 atoms): 30 to 108 s each on one H100.", "RPBE single point, with a search for lower electronic states, in the DFT code (148 atoms): 886 s on 32 vCPUs (Intel Xeon)."]}